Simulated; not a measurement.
{"formula": "As3Se2", "space_group": "R-3m", "property": "electric field gradients and quadrupole couplings", "method": {"name": "r²SCAN+rVV10", "program": "dft", "known_error": "In our tests on 74 crystals, 83 quadrupole couplings of various elements lay typically 10% from the measured ones, and within 25% four times in five, though small ones can be far off."}, "notes": ["The gradients are for atoms at rest. Vzz is the tensor's principal value of largest size. A coupling is the size of eQVzz/h, for the isotope's tabulated quadrupole moment Q (Stone, IAEA, INDC(NDS)-0833, 2021). A site's number counts its element's sites in the structure's order."], "caution": "Some of these results are doubtful; see the notes after them.", "values": {"sites": {"As1": {"Vzz_1e21_V_per_m2": 3.17, "asymmetry": 0.0, "Vzz_axis": "along c", "isotope": "75As", "quadrupole_coupling_size_MHz": 23.8, "highest_NQR_line_MHz": 11.9}, "As2": {"Vzz_1e21_V_per_m2": -1.48, "asymmetry": 0.0, "Vzz_axis": "along c", "isotope": "75As", "quadrupole_coupling_size_MHz": 11.2, "highest_NQR_line_MHz": 5.58}, "Se": {"Vzz_1e21_V_per_m2": 5.78, "asymmetry": 0.0}}}, "structure": {"cell": {"a": 3.667, "c": 28.909}, "sites": [["As", "3a", 0, 0, 0], ["As", "6c", 0, 0, 0.1896], ["Se", "6c", 0, 0, 0.3881]], "relaxed_in": "r²SCAN+rVV10", "starting_structure": "a calculated one from the Alexandria database"}, "ground_state": {"method": "r²SCAN+rVV10", "program": "dft", "energy_above_hull_meV_per_atom": 70, "magnetic_order": "none"}, "notes_on_the_results": {"notes": ["By Löwdin's projections, As1's p orbital along the axis of Vzz holds 0.90 electrons, and the two across it 0.94 each on average; As2's p orbital along the axis of Vzz holds 1.09 electrons, and the two across it 1.01 each on average. These counts move charge from anions to cations, so they compare only between sites with like neighbours, and to about 0.03 electron. In our tests an imbalance of under 0.2 electron followed the gradient poorly.", "At Se, a coarser mesh of k-points may change the gradient by up to a quarter, or by 0.04 × 10²¹ V/m² where it is small."]}, "run_times": {"this_property": ["r²SCAN+rVV10 single point with electric field gradients, 2 runs (5 atoms): 6 s (2,000 k-points) and 11 s (4,624 k-points) on 16 vCPUs (AMD EPYC).", "r²SCAN+rVV10 single point (5 atoms, 784 k-points): 13 s on 4 vCPUs (AMD EPYC).", "Together these used 5.4 vCPU-minutes."]}}